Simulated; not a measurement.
{"formula": "RbAlThSe4", "space_group": "P2_1/m", "property": "Bader charges", "method": {"name": "r²SCAN+rVV10, with Bader's analysis of the density", "program": "our DFT code", "known_error": "In our tests on over 100 crystals, our DFT code's and VASP's mean charges of an element differed by 0.01 e in the median, and by about 0.3 e at most, in perchlorates, where our DFT code's match a calculation with all the electrons."}, "notes": ["Sites are numbered by element in the order of the structure's list, and are given only where an element's atoms differ by 0.05 e or more.", "A Bader charge is not an oxidation state: in a salt it's usually smaller, and in an alloy it also counts how the atoms share the space.", "Our own script averages the atoms' charges, and gives any maximum of the density on a bond between two like atoms of a non-metal or metalloid to those atoms.", "The values leave out spin–orbit coupling.", "The remaining notes are on the crystal's structure and ground state.", "The gap in r²SCAN+rVV10 is typically 20 to 30% too narrow, by our tests."], "structure": {"cell": {"a": 6.792, "b": 6.935, "c": 9.311, "beta": 109.08}, "sites": [["Rb", "2e", 0.2477, 0.25, 0.442], ["Al", "2e", 0.7204, 0.25, 0.8244], ["Th", "2e", 0.2669, 0.25, 0.9452], ["Se", "2e", 0.9179, 0.25, 0.6605], ["Se", "2e", 0.9361, 0.25, 0.0818], ["Se", "4f", 0.4808, 0.5102, 0.789]], "relaxed_in": "r²SCAN+rVV10", "starting_structure": "a calculated one from the Alexandria database"}, "values": {"mean_charges_e": {"Rb": 0.83, "Al": 2.23, "Th": 2.27, "Se": -1.33}, "charges_of_unlike_sites_e": {"Se1": -1.37, "Se2": -1.34, "Se3": -1.31}, "mean_basin_volumes_Å3": {"Rb": 28.9, "Al": 5.7, "Th": 22.1, "Se": 37.6}}, "ground_state": {"method": "r²SCAN+rVV10", "program": "our DFT code", "energy_above_hull_meV_per_atom": 32, "magnetic_order": "none"}, "run_times": {"this_property": ["Our DFT code, r²SCAN+rVV10 single point with Bader charges (14 atoms, 96 k-points): 30 s on 16 vCPUs (Intel Xeon)."]}}